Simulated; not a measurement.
{"formula": "Sn0.952Nb0.048Se2", "space_group": "P-3m1", "property": "random alloy", "of": {"alloy": "Sn1-xNbxSe2", "x": 0.048}, "method": {"name": "r²SCAN+rVV10 on a special quasirandom cell of 63 atoms, at 0 K and without the entropy of mixing; the gap is HSE06's without spin–orbit coupling, from that cell's highest filled level to its lowest empty one", "program": "The DFT code, and icet 4.0 for the arrangement", "known_error": "In our one test on a magnet of a 4d or 5d metal HSE06's gap was about 2 eV wider than the measured one, and in 44 magnetic insulators of 3d metals it missed by 0.7 eV on average."}, "notes": ["The gap is that of one small arrangement, whose outermost levels may lie on a few atoms, so it can differ in a larger cell.", "In our tests two codes' mixing energies differed by up to 1.3 meV per atom, which here would be 0.09 eV in the interaction parameter.", "Without a U, r²SCAN's gap in a compound with moments on an open d shell can be several times too narrow, or missing.", "HSE06 can hold up the moments of an open d shell, and open a false gap in a compound that is really a metal, or make a real gap far too wide.", "The cell holds a single Nb atom, so it shows an isolated impurity and no clusters.", "The distances are means over each shared site's 6 nearest atoms.", "The formation energy is relative to grey Sn, bcc Nb and trigonal Se."], "caution": "Some of these results are doubtful; see the notes after them.", "values": {"band_gap_eV": 0.6, "mixing_energy_meV_per_atom": 11.2, "interaction_parameter_eV_per_shared_site": 0.741, "formation_energy_eV_per_atom": -0.457, "net_spin_moment_μB_per_atom": 0.02, "mean_sizes_of_spin_moments_in_atomic_spheres_μB": {"Nb": 0.42}, "density_g_per_cm3": 5.8, "volume_Å3_per_atom": 26.29, "volume_above_vegards_law_percent": 0.7, "mean_nearest_neighbour_distances_Å": {"Sn–Se": 2.72, "Nb–Se": 2.64}}, "structure": {"cell": {"a": 3.825, "c": 6.226}, "sites": [[{"Sn": 0.952, "Nb": 0.048}, "1a", 0, 0, 0], ["Se", "2d", "1/3", "2/3", 0.2524]], "relaxed_in": "r²SCAN+rVV10", "starting_structure": "one between the relaxed SnSe2 and NbSe2, both begun in the structure of SnSe2, which is a measured one from the Crystallography Open Database"}, "ground_state": {"method": "r²SCAN+rVV10", "program": "dft", "energy_above_hull_meV_per_atom": 13}, "notes_on_the_results": {"notes": ["Neither end member was found to have moments, and the cell was started with parallel spins on Nb. Another cell, which was started without spin, gave a mixing energy of 12.2 meV per atom, at x = 0.0476. No other start was tried, so a lower state may exist.", "The structure is the supercell's average, in SnSe2's symmetry, and the atoms lie up to 0.38 Å from its sites. A learned potential took the relaxation's first steps, and DFT finished it."]}, "run_times": {"this_property": ["r²SCAN+rVV10 single point, 2 runs (3 atoms): 3 s (196 k-points) and 4 s (144 k-points, spin-polarised) on 4 vCPUs.", "r²SCAN+rVV10 relaxation, 2 runs (3 atoms): 6 s (144 k-points, 6 steps) and 9 s (576 k-points, 4 steps) on 4 vCPUs.", "r²SCAN+rVV10 single point with band energies, 3 runs (3 atoms, 320 k-points): from 4 s (bands at 36 k-points) to 5 s (bands at 62 k-points) on 4 vCPUs, summing to 14 s.", "r²SCAN+rVV10+SOC single point with band energies (3 atoms, 196 k-points, bands at 13 k-points): 6 s on 4 vCPUs (Intel Xeon 6975P-C).", "The learned potential PET-MAD, first guess at the structure, which DFT may not use (3 atoms): 12 s on 4 vCPUs (AMD EPYC).", "r²SCAN+rVV10 single point, 9 runs: from 5 s (3 atoms, 196 k-points, spin-polarised) to 39 s (3 atoms, 1,575 k-points) on 4 vCPUs (Intel Xeon), summing to 2.0 min.", "r²SCAN+rVV10 single point, 4 runs: from 8 s (6 atoms, 288 k-points, spin-polarised, light settings) to 11 min (63 atoms, 75 k-points, spin-polarised) on 16 vCPUs (Intel Xeon), summing to 17 min.", "r²SCAN+rVV10 relaxation, 7 runs: from 12 s (3 atoms, 648 k-points, spin-polarised, 7 steps) to 12 min (63 atoms, 36 k-points, spin-polarised, 7 steps) on 16 vCPUs (Intel Xeon), summing to 20 min.", "r²SCAN+rVV10 relaxation, 4 runs (3 atoms, spin-polarised): from 12 s (243 k-points, 4 steps) to 18 s (196 k-points, 8 steps) on 4 vCPUs (Intel Xeon), summing to 58 s.", "r²SCAN+rVV10 single point with band energies (3 atoms, 847 k-points, bands at 348 k-points): 12 s on 4 vCPUs (Intel Xeon).", "r²SCAN+rVV10 single point with band energies, 3 runs (63 atoms, 75 k-points, spin-polarised): from 18 min (bands at 66 k-points) to 32 min (bands at 72 k-points) on 16 vCPUs (Intel Xeon), summing to 70 min.", "The learned potential PET-OMat, relaxations of the shaken end members, with the choice of their supercell (63 atoms): 43 s on 4 vCPUs (AMD EPYC).", "icet and the learned potential PET-OMat, search for a special quasirandom structure, and its relaxation to start DFT from (63 atoms): 32 s on 4 vCPUs (AMD EPYC).", "r²SCAN+rVV10 relaxation, unconverged (63 atoms, 36 k-points, 6 steps): 12 min on 16 vCPUs (Intel Xeon).", "HSE06 single point with band energies, 2 runs (63 atoms, 4 k-points, bands at 3 k-points, spin-polarised): 8.8 to 10 min each on 32 vCPUs (Intel Xeon).", "PBEsol+U single point, 2 runs (63 atoms, 4 k-points, spin-polarised): 30 to 38 s each on 16 vCPUs (Intel Xeon).", "PBEsol+U search for the lowest filling of the orbitals (63 atoms, 4 k-points, spin-polarised, light settings): 8.2 min on 32 vCPUs (Intel Xeon).", "Together these used 47 vCPU-hours.", "Of these, the runs added for a random alloy's supercell (methods run: r²SCAN+rVV10, a learned potential, HSE06, PBEsol+U) used 47 vCPU-hours.", "A calculation may also rest on runs that weren't added for it.", "Its runs, timed or not, include those on its pure end members."]}}